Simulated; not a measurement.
{"material": "amorphous Sb₃₄Ge₁₈Se₂₅Te₂₃", "family": "selector and phase-change alloys", "design": {"base": "Sb", "second": "Te", "second_percent": 23, "third": "Ge", "third_percent": 18, "fourth": "Se", "fourth_percent": 25}, "nominal_atomic_percent": {"Ge": 18.0, "Sb": 34.0, "Se": 25.0, "Te": 23.0}, "method": "One cell of this glass, which learned potentials quenched from the melt and DFT then relaxed. One cell's values scatter about the glass's. The melts were cooled under a load, which was chosen to bring six trial glasses near their measured densities. So fast a quench leaves more disorder than a real glass has, and the composition may really crystallise or unmix. VASP then calculated the cells in r²SCAN+rVV10 at one k-point, without spin. A cell counts as relaxed if no force is over 0.15 eV/Å. A learned potential proposes how the ions follow a strain or a field, and directions in which it slides are pinned. That can leave one cell's modulus a fifth too high. The moduli are Voigt's averages, an upper bound. Neighbours are counted within 0.4 Å of the sum of their covalent radii but not across four-membered rings, and their means are over the atoms. The mean bond length averages each kind of bond's median. The formation energy is from the elements' crystals and molecules, whose runs had their own cutoff and k-meshes, with no correction. The electrons' responses are plain r²SCAN's. The spectrum is of independent electrons on a finer mesh, with the empty bands raised by HSE06's shift. Tauc's line is fitted where α is 100,000 to 400,000 per cm. The index is at 1550 nm, from that spectrum alone. The index leaves out the defects' absorption, below the Tauc gap or under 0.25 eV in r²SCAN. A nearly gapless cell's index can be a fifth from the others'.", "check_against_measurements": {"summary": "Against measurements on chalcogenide films and glasses, this method's mean error, and its root-mean-square error in a change, were: density 3% low and 4% (32 cases, and 1 with no value); Young's modulus 14% low and 20% (32 cases); index 7% high and 11% (18 cases); dielectric constant κ 4% high and 24% (8 cases, and 2 with no value); Tauc gap 22% low and 29% (27 cases). Over amorphous materials of all sorts, they were 1% high and 2% for 50 bond lengths, and 1% high and 13% for 53 coordination numbers. Between like materials the Tauc gap did no better than predicting no change. There were too few cases to judge dielectric constant κ. No formation energy or thermal conductivity was compared.", "properties": {"density": {"bar": "met", "least_change_taken_as_resolved": "10%"}, "Young's modulus": {"bar": "missed, with an error in a change of 20%, against a bar of 13% and 44% for predicting no change", "least_change_taken_as_resolved": "22%"}, "refractive index": {"bar": "missed, with an error in a change of 11%, against a bar of 3.5% and 22% for predicting no change", "least_change_taken_as_resolved": "13%"}, "mean bond length": {"bar": "missed, with an error in a change of 2.7% among films, against a bar of 2% and 22% for predicting no change", "least_change_taken_as_resolved": "4%"}, "mean coordination number": {"bar": "missed, with an error in a change of 13% (15% among films), against a bar of 10% and 69% for predicting no change", "least_change_taken_as_resolved": "17%"}}, "failed": {"Tauc gap, between like materials": "an error in a change of 29%, against a bar of 9% and 24% for predicting no change"}}, "atoms_in_the_cell": {"Ge": 18, "Sb": 34, "Se": 25, "Te": 23}, "density_g_per_cm3": 5.514, "youngs_modulus_gpa": 25.893, "mean_coordination": 2.78, "mean_bond_length_angstrom": 2.697, "formation_energy_ev_per_atom": -0.03, "bulk_modulus_gpa": 20.441, "shear_modulus_gpa": 10.045, "failures": [], "structure_from_the_learned_potential": {"cubic_cell_side_angstrom": 14.537, "positions_angstrom": {"Ge": [[7.252, 6.703, 10.737], [11.189, 1.519, 4.791], [13.421, 8.577, 5.082], [7.532, 13.879, 9.146], [6.446, 11.01, 5.099], [9.639, 9.19, 3.277], [14.308, 1.337, 9.379], [5.791, 3.477, 12.691], [12.814, 4.211, 13.963], [4.262, 3.836, 0.153], [7.069, 1.772, 9.37], [4.427, 0.058, 11.357], [10.891, 5.216, 3.827], [11.438, 4.012, 1.627], [0.6, 2.108, 11.639], [1.241, 7.384, 13.796], [5.337, 10.93, 8.264], [0.599, 5.046, 14.514]], "Sb": [[4.456, 9.359, 0.868], [12.005, 6.069, 7.495], [0.845, 9.96, 10.783], [4.096, 13.679, 2.233], [10.093, 14.079, 8.214], [1.82, 5.468, 7.136], [8.662, 11.501, 14.451], [2.047, 13.665, 5.781], [6.831, 6.141, 3.269], [2.57, 5.372, 3.735], [2.58, 5.291, 9.918], [13.868, 0.057, 5.191], [3.062, 8.303, 9.995], [4.644, 10.957, 10.85], [8.128, 0.236, 2.642], [3.895, 8.021, 6.028], [7.472, 3.114, 3.022], [2.336, 10.879, 13.098], [1.477, 9.512, 0.981], [9.157, 9.772, 10.025], [9.537, 2.041, 12.86], [10.227, 11.483, 6.898], [1.349, 13.615, 13.054], [11.797, 12.966, 10.294], [10.057, 7.151, 13.874], [9.14, 7.076, 4.809], [0.266, 2.943, 6.353], [12.162, 9.749, 2.591], [0.119, 1.146, 2.612], [12.007, 13.58, 14.279], [7.471, 4.897, 7.218], [4.7, 2.598, 10.376], [10.389, 9.91, 12.718], [12.283, 12.073, 4.89]], "Se": [[9.78, 13.94, 12.709], [11.41, 5.275, 12.387], [12.899, 5.354, 5.146], [5.588, 5.275, 5.425], [9.351, 14.466, 4.913], [11.284, 8.442, 6.477], [13.065, 1.97, 13.056], [9.466, 7.16, 9.887], [14.247, 10.764, 5.864], [5.265, 11.789, 0.696], [7.031, 1.561, 13.434], [7.287, 5.373, 12.722], [5.024, 2.482, 1.918], [2.028, 3.136, 14.099], [1.901, 7.842, 4.22], [6.018, 14.024, 3.987], [10.554, 12.284, 1.538], [9.656, 3.508, 5.009], [3.634, 0.21, 13.606], [5.808, 5.671, 9.147], [8.701, 11.215, 4.125], [6.796, 2.4, 7.096], [2.91, 13.16, 10.218], [1.797, 1.691, 8.049], [5.972, 13.135, 7.485]], "Te": [[12.509, 2.771, 7.971], [8.923, 4.373, 0.886], [2.841, 11.753, 3.826], [0.076, 4.862, 2.531], [13.933, 7.92, 11.979], [3.846, 6.16, 1.261], [6.675, 13.019, 11.521], [8.148, 8.88, 1.139], [5.484, 8.838, 3.656], [11.924, 10.403, 8.997], [12.906, 11.085, 13.173], [0.067, 4.632, 10.853], [6.753, 9.034, 11.865], [6.969, 9.159, 7.203], [11.402, 1.409, 2.043], [0.351, 13.181, 1.275], [3.587, 7.183, 12.599], [2.658, 1.342, 4.13], [12.228, 7.274, 1.112], [13.999, 13.393, 8.613], [2.931, 10.44, 7.265], [9.31, 2.853, 10.11], [14.483, 7.456, 7.729]]}}, "structure_relaxed_by_dft": {"cubic_cell_side_angstrom": 14.61, "positions_angstrom": {"Ge": [[7.318, 6.763, 10.77], [11.246, 1.567, 4.871], [13.396, 8.704, 4.937], [7.534, 13.895, 9.127], [6.529, 11.067, 5.17], [9.685, 9.296, 3.257], [14.427, 1.453, 9.389], [5.794, 3.51, 12.725], [12.899, 4.196, 14.057], [4.31, 3.803, 0.17], [7.046, 1.75, 9.356], [4.38, 14.601, 11.414], [10.891, 5.31, 3.852], [11.487, 4.098, 1.65], [0.663, 2.135, 11.722], [1.301, 7.404, 14.02], [5.311, 10.922, 8.284], [0.613, 5.026, 0.008]], "Sb": [[4.612, 9.3, 1.004], [12.005, 6.147, 7.486], [0.885, 9.998, 10.958], [4.161, 13.645, 2.276], [10.092, 14.133, 8.231], [1.827, 5.56, 7.301], [8.589, 11.32, 14.317], [2.039, 13.704, 5.769], [6.845, 6.411, 3.38], [2.579, 5.13, 3.819], [2.663, 5.273, 10.054], [13.973, 0.101, 5.07], [3.103, 8.268, 10.256], [4.672, 11.048, 10.892], [8.131, 0.38, 2.639], [3.731, 7.733, 6.39], [7.49, 3.239, 3.1], [2.377, 10.98, 13.267], [1.637, 9.546, 1.117], [9.2, 9.847, 10.043], [9.54, 2.233, 12.733], [10.322, 11.555, 6.88], [1.22, 13.631, 13.182], [11.903, 13.128, 10.256], [10.195, 7.125, 13.946], [9.223, 7.232, 4.88], [0.254, 2.782, 6.168], [12.217, 9.848, 2.592], [0.208, 1.203, 2.464], [11.769, 13.724, 14.311], [7.475, 4.917, 7.285], [4.689, 2.537, 10.441], [10.518, 9.853, 12.694], [12.351, 12.139, 4.832]], "Se": [[9.829, 14.185, 12.561], [11.574, 5.333, 12.445], [12.917, 5.494, 5.148], [5.636, 5.271, 5.432], [9.391, 14.585, 4.882], [11.369, 8.589, 6.437], [13.124, 2.012, 13.054], [9.529, 7.222, 9.9], [14.354, 10.858, 5.724], [5.328, 11.761, 0.723], [7.089, 1.58, 13.354], [7.406, 5.336, 12.682], [5.145, 2.346, 1.816], [2.052, 3.108, 14.229], [2.007, 7.618, 4.375], [6.126, 13.987, 3.975], [10.205, 12.455, 1.379], [9.669, 3.554, 5.01], [3.59, 0.111, 13.648], [5.827, 5.816, 9.169], [8.732, 11.313, 4.09], [6.596, 2.477, 7.117], [2.945, 13.161, 10.197], [1.823, 1.801, 8.017], [5.932, 13.156, 7.485]], "Te": [[12.656, 2.892, 7.928], [8.955, 4.408, 0.919], [2.939, 11.729, 3.908], [0.089, 4.78, 2.584], [14.042, 8.059, 12.297], [3.936, 6.04, 1.458], [6.719, 13.052, 11.543], [8.196, 8.86, 1.14], [5.409, 8.927, 3.813], [12.017, 10.508, 8.989], [12.834, 11.274, 13.267], [0.132, 4.672, 11.009], [6.846, 9.054, 11.935], [7.095, 9.264, 7.311], [11.61, 1.509, 2.153], [0.434, 13.224, 1.282], [3.682, 7.33, 12.862], [2.751, 1.315, 4.151], [12.283, 7.268, 1.2], [14.061, 13.599, 8.506], [2.855, 10.319, 7.432], [9.301, 2.926, 9.949], [14.478, 7.404, 8.035]]}}, "run_times": ["melt and quench on a learned NEP in LAMMPS, and an anneal on PET-MAD-S 1.6, 6 runs (100 atoms): 1,168 to 1,595 s each on 4 vCPUs (AMD EPYC).", "r²SCAN+rVV10 relaxation in VASP, 6 runs (100 atoms): 509 to 1,311 s each on 16 vCPUs (AMD EPYC).", "r²SCAN response to a field in VASP, 4 runs (100 atoms): 1,933 to 7,888 s each on 16 vCPUs (AMD EPYC, Intel Xeon).", "r²SCAN+rVV10 force constants in VASP, 2 runs (100 atoms): 671 to 776 s each on 16 vCPUs (AMD EPYC).", "r²SCAN+rVV10 elastic constants in VASP, 6 runs (100 atoms): 853 to 1,442 s each on 16 vCPUs (AMD EPYC, Intel Xeon).", "HSE06 levels in VASP, 4 runs (100 atoms): 168 to 261 s each on 16 vCPUs (AMD EPYC, Intel Xeon).", "r²SCAN optical spectrum in VASP, 4 runs (100 atoms): 392 to 793 s each on 16 vCPUs (AMD EPYC, Intel Xeon)."]}